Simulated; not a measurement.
{"formula": "Hf6In5Sb", "space_group": "Cmmm", "property": "optical response and colour of a metal", "method": {"name": "r²SCAN", "program": "dft", "known_error": "In our tests on 21 metals, its reflectance near 633 nm missed the measured one by 4 percentage points in the median, but by 19 to 28 in copper, TiN and AuAl₂, and in an earlier test by 38 in VN."}, "notes": ["The spectrum is that of independent particles, without local fields or spin–orbit coupling. The free electrons' damping isn't calculated, but taken as 0.1 eV. The transitions between bands are smeared by 0.1 eV, and their lifetimes, which would smooth peaks and dips, are left out.", "A reflectance is a flat surface's at normal incidence, and the colour is that of its mirror reflection in daylight. They and ε are means over polarisations. The film is free-standing and has that mean ε, and the sunlight is AM1.5G. The sphere is far smaller than the wavelength, and a value for a range is a mean over photon energy.", "The lowest plasmon is taken as the first energy at which ε₁ rises through zero with an ε₂ under 2, or under 5 if that zero is sharp. The strongest peak of energy loss can lie far higher. Over 8 eV ε₁ often grazes zero, so the plasmon can be many eV wide, and another zero could have counted. Its energy hasn't been tested against measurement."], "values": {"unscreened_plasma_energy_of_free_electrons_eV": 4.64, "least_unscreened_plasma_energy_over_polarisations_eV": 3.34, "polarisation_of_plasmon_and_onset": "along a", "lowest_plasmon_eV": 14.68, "interband_onset_eV": null, "reflectance_percent": {"450 nm": 49, "550 nm": 52, "633 nm": 54, "650 nm": 54}, "permittivity_at_633_nm": {"ε1": 0.61, "ε2": 21}, "interband_ε2": {"0.5 eV": 45, "0.75 eV": 28, "1 eV": 24, "1.25 eV": 24, "1.5 eV": 22, "2 eV": 20, "3 eV": 15, "5 eV": 11}, "colour_CIELAB": {"L*": 77, "a*": 0, "b*": 3, "C*": 3}, "sunlight_absorbed_by_an_opaque_piece_percent": 42, "daylight_through_a_10_nm_film_percent": 24, "width_of_hyperbolic_range_eV": 0.0, "absorption_of_a_small_sphere_in_water_um2_per_um3": {"400 to 700 nm": 14, "700 to 1350 nm": 5.8}, "mean_interband_ε2_from_800_to_2500_nm": 27}, "structure": {"cell": {"a": 4.397, "b": 13.315, "c": 8.791}, "sites": [["Hf", "4k", 0, 0, 0.256], ["Hf", "8n", 0, 0.3341, 0.2495], ["In", "2b", 0.5, 0, 0], ["In", "4i", 0, 0.1659, 0], ["In", "4j", 0, 0.1734, 0.5], ["Sb", "2c", 0.5, 0, 0.5]], "relaxed_in": "r²SCAN", "starting_structure": "a calculated one from the Alexandria database"}, "ground_state": {"method": "r²SCAN", "program": "dft", "energy_above_hull_meV_per_atom": 84, "magnetic_order": "none"}, "notes_on_the_results": {"notes": ["The free electrons' plasma energy is 4.64 eV (5.2 along a, 5.2 along b and 3.3 along c). The plasmon is given for light polarised along a, where the crystal conducts best. That polarisation's ε₁ first rises through zero at 1.75 eV, but with an ε₂ of 20 that is too damped to count as a plasmon. The lowest zero that is sharp, or has little loss, is the plasmon at 14.68 eV.", "For light polarised along a, the ε₂ of the transitions between bands is already over 1 at 0.3 eV, the lowest energy that is looked at, so no onset is given. A clear window, in which it stays under 1 just above the plasmon, is looked for only where the plasmon lies under 5 eV.", "At 633 nm, depending on the polarisation, it reflects 55% along a, 54% along b and 52% along c, a contrast of 3 points.", "The absorption of a small sphere of it in water has no strong, clear peak between 0.5 and 5 eV, but rises to 48 μm² per μm³ by 5 eV. The sphere's plasmon needs ε₁ near −3.5 and a small ε₂.", "From 2.94 eV to 4.81 eV, ε₁ is negative for one polarisation and positive for another, and that is the widest of several such stretches. But to count as hyperbolic it has to be larger in size than ε₂ in both, and no such range is 0.05 eV wide. Within that stretch it comes nearest at 4.32 eV, where ε is −2.5 + 13i along a, −2.9 + 12i along b and 1.7 + 11i along c."]}, "run_times": {"this_property": ["r²SCAN single point with independent-particle optics (12 atoms, 240 k-points, 60-point k-mesh for the optics, 224 bands, k·p interpolation between the k-points): 5.4 min on 4 vCPUs (Intel Xeon)."]}}